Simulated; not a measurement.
{"formula": "Mg3PN", "space_group": "Pnma", "property": "refractive index and optical absorption", "method": {"name": "r²SCAN by independent particles, moved to HSE06's gap, without excitons, local fields, phonons or spin–orbit coupling", "program": "our DFT code", "known_error": "In our tests on 54 crystals with direct gaps over 1.2 eV, it missed the refractive index measured below the gap by 3% on average, while Abbe numbers were about a quarter too high, and absorption near the edge was often only half the measured."}, "notes": ["The onsets share the error of HSE06's gap. In our tests on 150 semiconductors to which it gave 1 to 4 eV, HSE06 missed the measured gap by 0.3 eV on average, and was up to about 1 eV too narrow in ionic ones.", "The remaining notes are on the crystal's structure and ground state.", "The gap in r²SCAN is typically 20 to 30% too narrow, by our tests."], "values": {"refractive_index_at_long_wavelengths": 2.72, "electronic_permittivity": 7.37, "refractive_index_at_589_nm": 2.97, "refractive_index_at_589_nm_by_polarisation": {"along a": 2.98, "along b": 2.97, "along c": 2.96}, "birefringence_at_long_wavelengths": 0.016, "birefringence_at_589_nm": 0.022, "abbe_number": null, "onset_of_direct_absorption_at_1_per_μm_eV": 2.52, "onset_above_band_gap_eV": 0.16, "onset_of_direct_absorption_at_10_per_μm_eV": 3.22, "direct_absorption_at_589_nm_per_μm": 0, "efficiency_of_an_ideal_solar_cell_0.5_μm_thick_by_direct_absorption_percent": 11.9}, "structure": {"cell": {"a": 5.885, "b": 8.312, "c": 5.894}, "sites": [["Mg", "4c", 0.0122, 0.25, 0.0571], ["Mg", "8d", 0.2182, 0.0297, 0.7183], ["P", "4c", 0.4798, 0.25, 0.9976], ["N", "4a", 0, 0, 0]], "relaxed_in": "r²SCAN", "starting_structure": "a calculated one from the Alexandria database"}, "ground_state": {"method": "r²SCAN", "program": "our DFT code", "energy_above_hull_meV_per_atom": 0, "magnetic_order": "none"}, "notes_on_the_results": {"notes": ["Every transition is moved up by 0.31 eV, which makes the least direct gap 2.37 eV, as in HSE06. That is also its band gap.", "The transition across r²SCAN's least direct gap, at Γ, is weak: its Kane energy 2|p|²/m is 0.92 eV, as a mean over polarisations (0.00 along a, 0.00 along b and 2.8 along c). The first transition at that point whose mean Kane energy is 1 eV or more lies 0.15 eV higher.", "Some polarisation reaches 1 per μm at 2.45 eV, and at 2.57 eV all of them do, a spread of 0.12 eV. By axis, it is first reached at 2.51 eV along a, 2.57 eV along b and 2.45 eV along c.", "Up to 9 eV, the mean ε₂, smoothed by 0.1 eV, has peaks of 15 at 4.7 eV and 13 at 6.1 eV.", "The mean index rises by 0.2931 from 656 to 486 nm, for an Abbe number of 6.7, which doesn't count, since the crystal absorbs at or near those wavelengths.", "Sunlight (AM1.5G) offers 8.0 mA/cm² above the band gap of 2.37 eV, of which a film 500 nm thick on a mirror, with no reflection at its front, absorbs 6.3. With only the radiative loss of a perfect absorber with that gap, a film's efficiency would be 11.9%.", "The remaining notes are on the crystal's structure and ground state.", "Only estimates put some other structures of this formula higher, so one may still be lower. They rest on stored DFT results in ABINIT's r²SCAN and VASP's r²SCAN+rVV10, shifted by a fit to the scale of our DFT code's r²SCAN. Only the shift depends on structures that a learned potential relaxed."]}, "run_times": {"this_property": ["Our DFT code, HSE06 single point (20 atoms, 32 k-points): 20 s on 16 vCPUs (AMD EPYC).", "Our DFT code, r²SCAN single point with independent-particle optics (20 atoms, 72 k-points, 36-point k-mesh for the optics, 142 bands, k·p interpolation between the k-points): 62 s on 4 vCPUs (AMD EPYC).", "Our DFT code, r²SCAN single point with independent-particle optics (20 atoms, 72 k-points, 1 k-point for the optics, 29 empty bands): 19 s on 4 vCPUs (AMD EPYC).", "Together these used 11 vCPU-minutes."]}}